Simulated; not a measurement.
{"formula": "Cs2KIrF6", "space_group": "Fm-3m", "property": "electric field gradients and quadrupole couplings", "method": {"name": "r²SCAN", "program": "dft", "known_error": "In our tests on 74 crystals, 83 quadrupole couplings of various elements lay typically 10% from the measured ones, and within 25% four times in five, though small ones can be far off."}, "notes": ["The gradients are for atoms at rest. Vzz is the tensor's principal value of largest size.", "Spin–orbit coupling is left out, which can move the gradients at and beside Ir. In our tests it moved some heavy elements' by next to nothing, and Bi's in Bi₂Se₃ by over half.", "The remaining notes are on the crystal's structure and ground state.", "In our tests on compounds of Rh, Ir, Pd, Pt or Au with oxygen or a halogen, the gap in r²SCAN was typically 30 to 50% narrower than HSE06's, which may itself be too wide.", "With spin–orbit coupling a gap in r²SCAN is usually too narrow, so it needn't be nearer the real one than the gap without."], "structure": {"cell": {"a": 9.1}, "sites": [["Cs", "8c", 0.25, 0.25, 0.25], ["K", "4a", 0, 0, 0], ["Ir", "4b", 0.5, 0.5, 0.5], ["F", "24e", 0.2782, 0, 0]], "relaxed_in": "r²SCAN", "starting_structure": "a calculated one from the Alexandria database"}, "values": {"sites": {"Cs": {"Vzz_1e21_V_per_m2": 0.0}, "K": {"Vzz_1e21_V_per_m2": 0.0}, "Ir": {"Vzz_1e21_V_per_m2": 0.0}, "F": {"Vzz_1e21_V_per_m2": 14.3, "asymmetry": 0.0, "Vzz_axis": "along ⟨100⟩ (towards a neighbouring Ir)"}}}, "ground_state": {"method": "r²SCAN", "program": "dft", "energy_above_hull_meV_per_atom": 0, "magnetic_order": "none"}, "notes_on_the_results": {"notes": ["Among the atoms of F, Vzz lies along 3 different directions.", "By Löwdin's projections, F's p orbital along the axis of Vzz holds 1.75 electrons, and the two across it 1.93 each on average. These counts move charge from anions to cations, so they compare only between sites with like neighbours, and to about 0.03 electron. In our tests an imbalance of under 0.2 electron followed the gradient poorly."]}, "run_times": {"this_property": ["r²SCAN single point with electric field gradients (10 atoms, 6×6×6 k-mesh): 4 s on 4 vCPUs (AMD EPYC).", "r²SCAN single point (10 atoms, 6×6×6 k-mesh): 5 s on 4 vCPUs (AMD EPYC).", "Together these used 36 vCPU-seconds."]}}